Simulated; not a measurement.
{"film": "Cu", "face": "Cu(111)", "precursor": "[Cu(iPr-amd)]2", "co_reactants": ["CH3CH(CH3)OH"], "abbreviations": {"HiPr-amd": "N,N'-diisopropylacetamidine, C8H18N2", "iPr-amd": "N,N'-diisopropylacetamidinate, C8H17N2"}, "about": "A calculated cycle of thermal atomic layer deposition (ALD), in growth on one face of the film itself, so it says nothing of nucleation on another material. Its values are calculated, and use a measurement only where they say so. The precursor and the process may never have been tried, and volatility wasn't calculated. * marks an adsorbed species, (g) a gas and (s) a solid. Formulas show which atoms are joined, and no multiple bonds.", "caveat": "In rev-vdW-DF2's tests of this slab with Cl, CO and an adatom, a finer k-mesh than the energies' moved an energy of adsorption by up to 0.02 eV (1.4%), a wider cell (where the site was the same) by 0.03 eV (2.2%), and more held layers by 0.04 eV (3.0%), where the percentages are of those energies' mean size.", "series": ["Thermal ALD on Cu(111) with CH3CH(CH3)OH, in which the metal's precursor changes", "Thermal ALD on Cu(111) from [Cu(iPr-amd)]2, in which the co-reactant changes", "Thermal ALD from [Cu(iPr-amd)]2 and CH3CH(CH3)OH, in which the film or its face changes"], "conditions": "[Cu(iPr-amd)]2 at 10 Pa for 2 s, then CH3CH(CH3)OH at 100 Pa for 10 s, each followed by 5 s in vacuum. Single Cu(iPr-amd) units are in equilibrium with larger molecules, which are taken to land as such units with no barrier.", "method": {"slab": "The slab was cut from the crystal at rev-vdW-DF2's lattice (a = 3.608 Å), and is 6.2 Å thick, with its lowest 50% of atoms held.", "dft": "Plane-wave PAW DFT in our DFT code. Each adsorbed fragment and each step was calculated alone on a slab about 11 to 14 Å wide. Learned potentials proposed poses and paths, and rev-vdW-DF2 gave the structures and the adsorbates' harmonic vibrations. r²SCAN+rVV10, optB88-vdW and RPBE are single points on those. optB88-vdW is close kin to rev-vdW-DF2, so their agreement shows little. RPBE has no dispersion, and can leave a molecule unbound on those structures, which acts as a false barrier to its landing, so its kinetics means little for bulky precursors.", "network": "The steps were listed by rule: the loss of each ligand, the scissions of small fragments, chosen transfers of H and of ligands, and the ways to volatile products. A step outside that list may be faster. A metal complex or silane that any of our cycles doses is taken only in the pose in which it lands, even where a step makes it on the face. Some have a form that is lower by 0.2 to about 2 eV, so such a step can be far too slow. A larger ligand breaks down only by the one or two routes that a rough search with the learned potential PET-MAD found easiest, and takes H in one order. That choice matters: for one Ru precursor, adding other cycles' carbon fragments cut the growth 7 to 600 times, and the precursor's own deposition thousands of times.", "rates": "Harmonic transition-state theory, on the adsorbates' own modes less a saddle's lowest, with those under 50 cm⁻¹ raised to that, and ideal gases with their full entropy. There's no tunnelling, and equivalent paths count once. Diffusion and a molecule's landing in its adsorbed state are assumed to have no barrier. An atom joins or leaves a solid, with no barrier, as a bare adatom. On a flat face a lone one usually lies well above the solid, so the last ligand may leave more easily at a real step or island. A metal atom can also do so with one of the face's O, as at a kink, and in a further run with one halogen. Either can give etching, which may or may not be real. Where DFT's layers of a compound film's own elements, or of Al or Zn, gather into islands, atoms also pass straight between those and the solids, which can speed etching as well as growth, though a step's values are a lone adatom's. Other atoms first have to leave theirs.", "simulation": "Our own mean-field rate equations, with 15 sites a nm² and nothing fitted to measurements, ran from the clean face for up to 100 cycles. Residues can go on building up for thousands, so even a growth that isn't marked as still changing may later fall, or stop. By-products never return, one with a metal, Si or B but no C or H leaves no faster than its vapour pressure in that functional allows (where it isn't also a reactant, and the calculated solids and 100 Pa of O2 can make it up; RPBE's is often many powers of ten above the others', and can give false etching), and the face keeps its structure. In a cycle, residues stay on top and block the face, and a solid that their chemical potentials favour is only noted. The precursor was also run by itself, on the steps that all its cycles on this face share, and once more with its metal's carbides, nitrides, oxides and phosphides free to grow and one atomic layer of the film within reach. Any carbon of its own can also become graphite, with no barrier, in a third such run, and in no other. In those three its own O, and its N except on a nitride, are crowded as its other fragments are. No other solid has a surface of its own, so the model can miss the growth of an oxide that ends a real window. The cycles ended sooner only where they repeated exactly, or were very slow to integrate. Any others are marked as still changing if their deposit varied by over 5% plus 0.005 atoms a nm² in the last 30, unless they swing. A swing's mean can depend on the time steps. Bare foreign adatoms that are under 1e-20 a site name no solid, unless the face also holds islands of them, or bare carbon chains.", "crowding": "A fragment's binding weakens as in DFT's layers of it, or of one with the same two or more atoms other than H, and steeply beyond the densest, which a small cell can make too sharp for a large ligand. Any other, and NH3, is raised by the layer's spreading pressure times its van der Waals footprint, and if it's volatile by at most its binding. Any attraction in DFT's layers is left out, unless single atoms gather into islands. A gas with a calculated vapour pressure counts as volatile above 1e-4 Pa, a sharp switch that can itself start or stop the growth. Only this cycle's own layers lend their curves, so another cycle on this face may crowd the same fragment differently. A molecule that may lie on top of the layer takes almost no room, so one that evaporates slowly can pile up past a layer. A metal complex's saddle is raised as its reactants are, and any other by the mean of its two sides. There are no hydrogen bonds between unlike species, so NH3 and H2O are hindered too much. In 5678 of our rev-vdW-DF2 calculations of a fragment or a saddle in a layer of another, made after this rule was chosen, the mean rise was 0.52 eV, and 0.80 eV by this rule, whose mean error was 0.50 eV (77% of the rises' mean size). 40% of those layers were of O, CO, Cl or F, and 75% on pure metals. A full layer can jam, since a step's products need their whole size in it, which can give a false lack of growth. Growth can be very sensitive to those sizes: making one residue 7% smaller cut one cycle's a hundredfold, and giving fragments that differ only in H their own sizes, in place of one, moved some onsets by over 200 K, in several functionals alike. The model also assumes that H crowds only H, that bare metal atoms crowd only each other, that a co-reactant's own O, N, halogen, Si, B, Al or Zn species crowd only each other (but for O beside a halide or oxide precursor), and that all the rest crowd each other. In DFT's layers those groups do crowd each other. The assumption stands in for a real layer's defects and for reactions on top of it, so the groups' amounts can add up to more than a real face holds. One further run has a single group. Where a layer was calculated in two cells, and its lone fragment binds more strongly in the wider one than in the narrower, that gain is left out, as is any smaller repulsion."}, "checks_against_measurements": ["This model missed our pass mark against published processes (70% of each outcome right, and temperatures within 50 K, better than guessing their median and 75% in order). So did an earlier version, whose cases guided its changes. It ran at its own doses, on flat faces, and is fitted to no case, but wasn't built blind to any. Growth counted, self-limited or not, at any temperature that the paper tried, unless one foreign solid stayed favoured. The figures are rev-vdW-DF2's. Its new cases are too few for a pass. Of 6 processes that grew the metal, it grew it in 3, but all of those are just old cases with one more dose. In 6 that grew an oxide or a nitride, it grew no metal, but nothing else either. For 7 precursors, its temperatures of decomposition were a mean 219 K from the published ones (42% of the absolute temperature; +162 K with its sign), or 120 K (23%; +40 K) if their carbon can become graphite, against 85 K for guessing their median. Many of the published ones are only upper bounds, and one is disputed. On the old cases, which are no test of the changes, it grew the metal in 19 of the 24 that did (RPBE in 4, and rev-vdW-DF2 in 2 if every adsorbate crowds every other), and wrongly in 3 of the 11 that didn't. It was off by 78 K (16%; +58 K) in 18 lowest reported temperatures of growth, against 47 K for guessing, and by 267 K (50%; +255 K) in 8 of decomposition, or 126 K (24%; +37 K) with graphite, against 86 K. Temperatures outside 50 to 650 °C count as those ends, and without graphite 9 of the 15 precursors didn't decompose below 650 °C. Most of the processes that grew the metal burn the ligands of Ru, Rh or Ir, and none confirms the model's growth from a chloride, or of a silicide or an aluminide.", "The model also missed our pass mark on published processes for Co, Cu, Ni, Pt, W and four nitrides, with no silicide or aluminide among them. They were listed beforehand, but the model was then changed after runs on closely related cycles, and a few weren't calculated. In rev-vdW-DF2 it grew the metal in 13 of 15 that did (7 if every adsorbate crowds every other, and 4 in RPBE), though two of those were only a Cu precursor's own decomposition. The count stayed at 13 until more of nitrogen's steps were added, which made it 14, but that came after these results had been seen, so the gain is no test. It grew the metal in just 2 of 12 more that had been set aside as poorer tests. It grew a conducting nitride in 2 of 10 that did, and only from 450 °C. Of 28 that gave an oxide, another nitride or nothing, it wrongly grew the conductor in 11 (4 with that crowding), and nothing in 14. With O₂ or O₃ as the only co-reactant, all 12 processes of Co, Cu, Ni and W really gave oxides, but it gave the metal in 7. It was off by a mean 122 K (23% of the absolute temperature; +89 K with its sign) in 11 lowest reported temperatures of growth, most of all on the nitrides, against 79 K for guessing their median. In 11 temperatures of decomposition, many only bounds and none on Cu or Ni, it was off by 264 K (51%; +264 K), or 135 K (26%; +84 K) with graphite, against 66 K. Those figures count as 650 °C the 2 that didn't grow below that, and the 7 that didn't decompose (1 with graphite).", "Against the tabulated enthalpies of 26 whole reactions of 12 precursors (halides, carbonyls and RuO₄), for each molecule of precursor, the mean absolute error was 1.57 eV (47% of the mean size) in rev-vdW-DF2, 1.59 (47%) in r²SCAN+rVV10, 1.94 (57%) in optB88-vdW and 1.76 (52%) in RPBE. Every one was too far uphill in every method, so the methods' spread doesn't show this error. VASP repeated three of them in all but RPBE, and was a further 0.05 to 0.36 eV uphill (2% to 13% of the error). In rev-vdW-DF2, 93 differences between them of over 0.3 eV (5.1 on average) were 15% off, and 95% had the right sign. So rev-vdW-DF2 missed our pass mark (0.5 eV and 15%). For 3 that burn two precursors' ligands, the mean absolute error was 5.53 eV (8.9% of the mean size) in rev-vdW-DF2, 4.46 (7.1%) in r²SCAN+rVV10, 5.67 (9.1%) in optB88-vdW and 4.88 (7.8%) in RPBE. So rev-vdW-DF2 missed our pass mark (the same).", "Against 15 barriers of small molecules on Ru, Rh, Ir and NiAl, derived from measurements (three are those of functionals that match molecular beams, one of them RPBE), the mean absolute error was 0.41 eV (46% of the mean size) in rev-vdW-DF2, 0.50 (55%) in r²SCAN+rVV10, 0.35 (39%) in optB88-vdW and 0.16 (18%) in RPBE. On average rev-vdW-DF2 put the 7 from the gas 0.56 eV (77%) too low, the 5 splittings on the surface 0.29 eV (31%) too low and the 3 recombinations 0.28 eV (22%) too high. In rev-vdW-DF2, 29 differences between them of over 0.2 eV (0.87 on average) were 58% off, and 86% had the right sign. So rev-vdW-DF2 missed our pass mark (0.2 eV and 25%, with differences under 50% off and 85% right in sign). RPBE met it. Trends between faces are barely tested. No measured case had a halogen, a precursor or a large ligand, or was on Mo or a silicide.", "Against 9 binding energies of H, O and small molecules on Ru, Rh and Ir, derived from measurements, the mean absolute error was 0.33 eV (29% of the mean size) in rev-vdW-DF2, 0.49 (43%) in r²SCAN+rVV10, 0.33 (29%) in optB88-vdW and 0.29 (25%) in RPBE. In rev-vdW-DF2, all of them were too strong. RPBE's error is mostly that of NH₃ and two alkanes, which it binds too weakly or not at all. In rev-vdW-DF2, 7 differences between them of over 0.2 eV (0.61 on average) were 25% off, and 100% had the right sign. So rev-vdW-DF2 missed our pass mark (0.2 eV and 25%, with differences under 50% off and 85% right in sign). Trends between faces are barely tested. No measured case had a halogen, a precursor or a large ligand, or was on Mo or a compound."], "this_network": {"fragments": 95, "steps": {"with a saddle": 142, "with an estimated top": 1}, "layers": 17}, "how_steps_are_given": "Each functional's list is the reaction energy and the barrier (electronic, in eV), and log10 of the rate constant per second at 200, 300 and 400 °C. All are for the bare face, and count from reactants that lie apart, so crowding changes them. A rate is the constant times each reactant's coverage, and a landing's is for one site at its dose's pressure. The bonds and the prefactor are rev-vdW-DF2's, and the prefactor goes with the electronic barrier at 300 °C. The lists of fastest steps rank only scissions, chosen transfers and desorption, and not additions or most other reverse steps, which may be faster.", "cycle": {"simulation": "rev-vdW-DF2's at 50 °C", "outcome": "unlimited growth", "its last cycle's balance for each Cu atom, to two figures, without traces but with side reactions, which an endless supply of gas can make huge": "0.5 [Cu(iPr-amd)]2(g) → Cu(s) + 0.5 HiPr-amd(g) + 0.5 CH3CH(CH3)NC(CH3)NC(CH3)CH3(g)", "route": "One closed route along that cycle's net flows, for one unit of Cu. Others run beside it, so its net reaction needn't be the balance. On balance this route takes up no CH3CH(CH3)OH.", "net": {"reaction": "1/2 [Cu(iPr-amd)]2(g) → Cu(s) + 1/2 HiPr-amd(g) + 1/2 CH3CH(CH3)NC(CH3)NC(CH3)CH3(g)", "electronic energy, and free energy at 200, 300 and 400 °C with each gas at 1 bar, in eV": {"rev-vdW-DF2": [-0.09, -0.66, -0.77, -0.88], "r²SCAN+rVV10": [-0.15, -0.72, -0.83, -0.95], "optB88-vdW": [-0.02, -0.59, -0.7, -0.81], "RPBE": [-0.32, -0.89, -1.0, -1.11]}, "agreement": "The functionals agree on the sign at 300 °C, where they differ by up to 0.30 eV, or 36% of its mean size.", "by_other_methods": {"about": "Enthalpy at 298 K, partly from measurement. The gases and the solid's free atoms are in each method, in Gaussians, with rev-vdW-DF2's vibrations. The atoms condense by their elements' measured enthalpies of sublimation (CRC Handbook, 2000), and a compound forms from its elements in rev-vdW-DF2. It has no spin–orbit coupling, whose lowering of a heavy atom would put deposition further downhill. No rate or simulation uses it. Against the tabulated enthalpies of 12 reductions of gaseous halides and oxides by H₂, the mean absolute error was 0.46 eV (20% of the mean size) in ωB97M-V, 0.55 (23%) in ωB97M(2) and 0.35 (15%) in CCSD(T). So ωB97M-V missed our pass mark (0.5 eV and 15%). On the 26 reactions by which the slabs' methods were checked, the mean absolute error was 0.72 eV (21% of the mean size) in ωB97M-V, 0.85 (25%) in ωB97M(2) and 0.32 (9.4%) in CCSD(T). On the 3 that burn ligands, the mean absolute error was 1.68 eV (2.7% of the mean size) in ωB97M-V, 1.68 (2.7%) in ωB97M(2) and 0.32 (2.1%) in CCSD(T) (on the 1 that gave a value). No scored case had Rh or Ir.", "enthalpy_at_25_°C_eV": {"ωB97M-V": -0.06, "ωB97M(2)": 0.32}}}, "doses": [{"dose": "[Cu(iPr-amd)]2", "sum": "1/2 [Cu(iPr-amd)]2(g) → Cu(s) + 1/2 HiPr-amd(g) + 1/2 CH3CH(CH3)NC(CH3)NC(CH3)CH3(g)", "steps": [{"step": "[Cu(iPr-amd)]2(g) → 2 Cu(iPr-amd)*", "times": "1/2", "rev-vdW-DF2": [-1.48, 0.0, 3.6, 3.6, 3.5], "r²SCAN+rVV10": [-2.2, 0.0, 3.6, 3.6, 3.5], "optB88-vdW": [-1.76, 0.0, 3.6, 3.6, 3.5], "RPBE": [1.19, 1.19, -14.8, -12.5, -10.8]}, {"step": "Cu(iPr-amd)* → Cu* + iPr-amd*", "rev-vdW-DF2": [0.18, 0.39, 8.2, 8.9, 9.4], "r²SCAN+rVV10": [0.2, 0.37, 8.4, 9.0, 9.5], "optB88-vdW": [0.2, 0.4, 8.0, 8.8, 9.3], "RPBE": [0.36, 0.73, 4.5, 5.8, 6.8], "bonds_at_the_saddle": "Cu–N 3.59 Å", "log10_prefactor": 12.3}, {"step": "iPr-amd* → CH3CH(CH3)NC(CH3)NC(CH3)CH3* + H*", "times": "1/2", "rev-vdW-DF2": [0.65, 1.07, 3.3, 5.0, 6.3], "r²SCAN+rVV10": [0.49, 1.08, 3.2, 5.0, 6.2], "optB88-vdW": [0.74, 1.12, 2.8, 4.6, 5.9], "RPBE": [0.98, 1.2, 2.0, 3.9, 5.3], "bonds_at_the_saddle": "C–H 1.86 Å", "log10_prefactor": 14.5}, {"step": "iPr-amd* + H* → HiPr-amd*", "times": "1/2", "rev-vdW-DF2": [-0.19, 0.75, 5.6, 7.0, 8.0], "r²SCAN+rVV10": [0.04, 0.89, 4.2, 5.8, 7.0], "optB88-vdW": [-0.23, 0.8, 5.2, 6.6, 7.7], "RPBE": [-0.55, 0.78, 5.4, 6.8, 7.8], "bonds_at_the_saddle": "N–H 1.54 Å", "log10_prefactor": 13.6}, {"step": "HiPr-amd* → HiPr-amd(g)", "times": "1/2", "rev-vdW-DF2": [1.07, 1.07, 7.7, 9.5, 10.8], "r²SCAN+rVV10": [1.36, 1.36, 4.6, 6.9, 8.6], "optB88-vdW": [1.24, 1.24, 5.8, 8.0, 9.5], "RPBE": [-0.47, 0.0, 13.0, 13.1, 13.1], "log10_prefactor": 18.9}, {"step": "CH3CH(CH3)NC(CH3)NC(CH3)CH3* → CH3CH(CH3)NC(CH3)NC(CH3)CH3(g)", "times": "1/2", "rev-vdW-DF2": [1.03, 1.03, 9.4, 11.2, 12.4], "r²SCAN+rVV10": [1.54, 1.54, 3.9, 6.7, 8.6], "optB88-vdW": [1.11, 1.11, 8.5, 10.5, 11.8], "RPBE": [-1.11, 0.0, 13.0, 13.1, 13.1], "log10_prefactor": 20.2}, {"step": "Cu* → Cu(s)", "reaction_energy_eV": {"rev-vdW-DF2": -0.81, "r²SCAN+rVV10": -0.97, "optB88-vdW": -0.76, "RPBE": -0.7}}]}]}, "competing_reactions": {"fastest_steps_of_each_reactant_and_ligand": {"Cu(iPr-amd)*": [{"step": "Cu(iPr-amd)* → Cu* + iPr-amd*", "values": "as above"}, {"step": "Cu(iPr-amd)* → Cu(CH3CH(CH3)NC(CH3)NC(CH3)CH3)* + H*", "rev-vdW-DF2": [-0.06, 0.79, 6.9, 8.1, 8.9], "r²SCAN+rVV10": [-0.04, 0.82, 6.5, 7.8, 8.6], "optB88-vdW": [-0.01, 0.83, 6.4, 7.6, 8.5], "RPBE": [-0.53, 0.73, 7.5, 8.6, 9.3], "bonds_at_the_saddle": "C–H 1.62 Å", "log10_prefactor": 15.0}, {"step": "Cu(iPr-amd)* + H* → Cu* + HiPr-amd*", "note": "Its top is the highest of several saddles.", "rev-vdW-DF2": [-0.01, 0.77, 5.3, 6.7, 7.6], "r²SCAN+rVV10": [0.24, 0.88, 4.1, 5.6, 6.8], "optB88-vdW": [-0.03, 0.81, 4.8, 6.3, 7.3], "RPBE": [-0.19, 0.99, 2.9, 4.7, 6.0], "bonds_at_the_saddle": "Cu–N 1.99 Å, N–H 1.62 Å", "log10_prefactor": 13.4}, {"step": "Cu(iPr-amd)* → Cu(iPr-amd)(g)", "rev-vdW-DF2": [2.94, 2.94, -11.4, -6.1, -2.4], "r²SCAN+rVV10": [3.56, 3.56, -18.1, -11.6, -7.1], "optB88-vdW": [3.12, 3.12, -13.3, -7.7, -3.8], "RPBE": [1.17, 1.17, 7.4, 9.4, 10.8], "log10_prefactor": 19.7}], "CH3CH(CH3)OH*": [{"step": "CH3CH(CH3)OH* → CH3CH(CH3)OH(g)", "rev-vdW-DF2": [0.54, 0.54, 11.0, 11.8, 12.4], "r²SCAN+rVV10": [0.72, 0.72, 9.0, 10.2, 11.0], "optB88-vdW": [0.62, 0.62, 10.1, 11.1, 11.8], "RPBE": [-0.18, 0.0, 13.0, 13.1, 13.1], "log10_prefactor": 16.6}, {"step": "CH3CH(CH3)OH* → CH3CH(CH3)O* + H*", "rev-vdW-DF2": [-0.13, 1.09, 3.1, 4.8, 6.0], "r²SCAN+rVV10": [-0.41, 1.03, 3.8, 5.4, 6.5], "optB88-vdW": [-0.12, 1.13, 2.7, 4.5, 5.7], "RPBE": [0.24, 1.33, 0.6, 2.7, 4.3], "bonds_at_the_saddle": "O–H 1.40 Å", "log10_prefactor": 14.4}, {"step": "CH3CH(CH3)OH* → CH3C(CH3)OH* + H*", "rev-vdW-DF2": [0.96, 1.33, 0.4, 2.6, 4.1], "r²SCAN+rVV10": [0.82, 1.33, 0.4, 2.6, 4.1], "optB88-vdW": [1.02, 1.39, -0.2, 2.1, 3.7], "RPBE": [1.34, 1.42, -0.5, 1.7, 3.3], "bonds_at_the_saddle": "C–H 2.60 Å", "log10_prefactor": 14.3}], "iPr-amd*": [{"step": "iPr-amd* → CH3CH(CH3)NC(CH3)NC(CH3)CH3* + H*", "values": "as above"}]}, "the_precursor_alone": {"about": "One dose and purge of the precursor on the clean face at 400 °C, in rev-vdW-DF2's simulation.", "gases_given_off_less_taken_up_per_nm2": {"CH3CH(CH3)NC(CH3)NC(CH3)CH3(g)": 18000, "[Cu(iPr-amd)]2(g)": -10000, "H2(g)": 7600, "HiPr-amd(g)": 2800, "CH3CN(g)": 0.072, "CH3CCH(g)": 0.026, "CH4(g)": 0.018}, "left_on_each_nm2": {}, "one_of_its_routes": "[Cu(iPr-amd)]2(g) → 2 Cu(s) + 2 CH3CH(CH3)NC(CH3)NC(CH3)CH3(g) + H2(g)", "steps": [{"step": "[Cu(iPr-amd)]2(g) → 2 Cu(iPr-amd)*", "values": "as above"}, {"step": "Cu(iPr-amd)* → Cu* + iPr-amd*", "times": "2", "values": "as above"}, {"step": "iPr-amd* → CH3CH(CH3)NC(CH3)NC(CH3)CH3* + H*", "times": "2", "values": "as above"}, {"step": "CH3CH(CH3)NC(CH3)NC(CH3)CH3* → CH3CH(CH3)NC(CH3)NC(CH3)CH3(g)", "times": "2", "values": "as above"}, {"step": "2 H* → H2*", "rev-vdW-DF2": [0.37, 0.91, 4.5, 6.2, 7.4], "r²SCAN+rVV10": [0.67, 1.01, 3.6, 5.4, 6.7], "optB88-vdW": [0.27, 0.94, 4.3, 6.0, 7.2], "RPBE": [0.19, 0.94, 4.3, 6.0, 7.2], "bonds_at_the_saddle": "H–H 1.00 Å", "log10_prefactor": 14.2}, {"step": "H2* → H2(g)", "rev-vdW-DF2": [0.04, 0.04, 11.2, 11.1, 11.0], "r²SCAN+rVV10": [0.05, 0.05, 11.1, 11.1, 11.0], "optB88-vdW": [0.05, 0.05, 11.1, 11.0, 11.0], "RPBE": [-0.02, 0.0, 11.9, 11.6, 11.5], "log10_prefactor": 11.4}, {"step": "Cu* → Cu(s)", "times": "2", "values": "as above"}]}, "by_thermodynamics": {"about": "Each reactant's most favourable overall reaction by itself or with the film, whatever its rate, among the calculated solids and this network's gases, by rev-vdW-DF2's free energy at 300 °C.", "[Cu(iPr-amd)]2": {"reaction": "[Cu(iPr-amd)]2(g) → 2 Cu(s) + 15/2 C(s) + 2 N2(g) + 17/2 CH4(g)", "electronic energy, and free energy at 200, 300 and 400 °C with each gas at 1 bar, in eV": {"rev-vdW-DF2": [-4.0, -11.11, -12.42, -13.7], "r²SCAN+rVV10": [-4.18, -11.29, -12.59, -13.87], "optB88-vdW": [-4.13, -11.24, -12.54, -13.82], "RPBE": [-5.37, -12.48, -13.78, -15.06]}, "agreement": "The functionals agree on the sign at 300 °C, where they differ by up to 1.36 eV, or 11% of its mean size."}, "CH3CH(CH3)OH": {"reaction": "CH3CH(CH3)OH(g) → 1/2 C(s) + 1/2 CO2(g) + 2 CH4(g)", "electronic energy, and free energy at 200, 300 and 400 °C with each gas at 1 bar, in eV": {"rev-vdW-DF2": [-0.65, -1.7, -1.89, -2.07], "r²SCAN+rVV10": [-0.63, -1.68, -1.87, -2.05], "optB88-vdW": [-0.7, -1.75, -1.94, -2.12], "RPBE": [-0.94, -1.99, -2.18, -2.36]}, "agreement": "The functionals agree on the sign at 300 °C, where they differ by up to 0.31 eV, or 16% of its mean size."}}, "decomposition_in_the_gas": {"method": "Single points in Gaussian bases in our DFT code, on PBE0-D3(BJ) structures, for the single steps that a search with the learned potential OrbMol-v2 found likeliest. Saddles have transition-state theory's rates, and bonds that break without one a ceiling, from rejoining at every collision. The rates are for 10 Pa of the vapour in 100 Pa of N2, and are forward ones alone, so less is lost where the products rejoin. Surfaces, chains and routes of several steps aren't counted, and can be far faster. Against 5 measured rates of silanes' and aluminium alkyls' eliminations at high pressure, the rates were off by a mean factor of 18.1 in ωB97M-V, 19.8 in PBE0-D3(BJ) and 86.0 in r²SCAN-D4. As free-energy barriers, in ωB97M-V, 8 differences between them of over 0.2 eV (0.68 on average) were 29% off, and 100% had the right sign. So ωB97M-V missed our pass mark (tenfold, with differences under 50% off and 85% right in sign). No transition metal's rate was checked, nor the slowing at low pressure. These rates aren't in the simulation.", "[Cu(iPr-amd)]2": {"fastest_at_400_°C": "Cu(iPr-amd) → CuH + CH3CH(CH3)NC(CH3)NC(CH3)CH3", "doubts": ["These are the rates of the route through single Cu(iPr-amd) alone, and neither the vapour's rate nor a ceiling on it: at 300 °C it's mostly oligomers, which may decompose far faster by themselves."], "log10 of the calculated channels' forward rate per second at 200, 300 and 400 °C": {"ωB97M-V": [-9.6, -4.2, -0.9], "PBE0-D3(BJ)": [-11.1, -5.0, -1.5], "r²SCAN-D4": [-12.3, -6.6, -3.1], "ωB97M(2)": [-13.4, -6.9, -2.8]}, "notes_on_the_results": {"doubts": ["The splitting of Cu2(iPr-amd)2 isn't counted as decomposition. In ωB97M-V, under 0.1% of the formula units in 10 Pa are single Cu(iPr-amd) at 100 °C, and under 0.1% at 400 °C. The total lacks their reactions with each other, and the oligomers' own channels."]}}, "CH3CH(CH3)OH": {"fastest_at_400_°C": "CH3CH(CH3)OH → CH3CHCH2 + H2O", "log10 of the calculated channels' forward rate per second at 200, 300 and 400 °C": {"ωB97M-V": [-16.1, -7.3], "PBE0-D3(BJ)": [-15.7, -10.5, -6.9], "r²SCAN-D4": [-14.0, -9.2, -5.6], "ωB97M(2)": [-16.6, -11.3, -7.6], "CCSD(T)": [-16.9, -11.6, -7.8]}}}}, "simulated_growth": {"about": "Simulated every 25 °C. Growth is the metal's atoms a nm² in the last cycle, and counts from 0.15. It's unlimited, as in chemical vapour deposition, if it's over 30 or if a dose of the precursor by itself still deposits over a quarter as much after 200 to 1,900 s of it, on the shared steps, which lack any traps or routes that this cycle's add. That deposit may then still be changing, by tenfold or more. What one reactant deposits otherwise is named at about that share, and etching is a net loss of the metal. Such rates assume an endless supply of gas. Self-limited growth needn't be saturated, since the cycle may clear the residues that stop a reactant by itself. A window is where growth is self-limited, the metal's share of the deposit is within 9 at.% of the film's, the precursor doesn't go on depositing with its residues, and no foreign solid is named. One is named only if it's favoured at the end of every dose (in unlimited growth, of the precursor's), among the elements and the incomplete set of compounds, nearly all binary, that were calculated. The face also has to hold over one atom a nm² of each of its foreign elements, even if only in whole ligands, so a solid may be favoured within a window too. Of several, the one that gains most for each of its atoms is named, though another may be more stable. All four functionals put every checked deposition from a halide, a carbonyl or RuO4 too far uphill, by about half of its enthalpy's mean size, so a lack of growth, or etching, may be false even where they agree.", "doubt": "As the precursor lands, a ligand already lets go of much of its hold on the metal, so its binding includes that, and its first barriers aren't those of the whole molecule. Whether a search finds such a form is partly chance, and can make similar precursors' binding differ by over 2 eV. The precursor's carbon has no sink in the model's main runs, so any that stays shuts the face, and limits the growth by assumption. A lack of deposition by the precursor alone, or a window's upper end, is therefore no sign that it's stable. In the other limit, if its carbon can also become graphite with no barrier, which may be too easy, the precursor alone first goes on depositing at 50 °C in rev-vdW-DF2. Only bare C atoms and chains become graphite, so any other fragments can jam the face, and delay that by over 100 K.", "rev-vdW-DF2": {"outcomes": {"50 to 300 °C": "unlimited growth", "325 to 650 °C": "unlimited growth, with solid C favoured"}, "°C": [100, 150, 200, 250, 300, 350, 400], "Cu in a cycle": [9.0, 66, 250, 1200, 4300, 12000, 21000], "Cu from the precursor alone, with no sink for its carbon": [5.0, 32, 250, 1200, 4300, 12000, 21000], "Cu from the precursor alone, if its residues can form solids, and its carbon graphite, with no barrier": [5.0, 32, 250, 1200, 4300, 12000, 21000], "still_changing_in_the_last_cycle": "75 °C", "C left in broken ligands by its first dose": [4.0, 13, 1.1, 0.5, 0.12, 0.018, 0.015]}, "r²SCAN+rVV10": {"outcomes": {"50 to 275 °C": "unlimited growth", "300 to 650 °C": "unlimited growth, with solid C favoured"}, "°C": [100, 150, 200, 250, 300, 350, 400], "Cu in a cycle": [5.4, 540, 5900, 31000, 110000, 210000, 200000], "Cu from the precursor alone, with no sink for its carbon": [5.7, 550, 5900, 31000, 110000, 210000, 200000], "Cu from the precursor alone, if its residues can form solids, and its carbon graphite, with no barrier": [5.7, 550, 5900, 31000, 110000, 210000, 200000], "C left in broken ligands by its first dose": [11, 10, 10, 10, 4.0, 2.3, 2.2]}, "optB88-vdW": {"outcomes": {"50 to 350 °C": "unlimited growth", "375 to 650 °C": "unlimited growth, with solid C favoured"}, "°C": [100, 150, 200, 250, 300, 350, 400], "Cu in a cycle": [13, 130, 440, 2200, 8400, 24000, 55000], "Cu from the precursor alone, with no sink for its carbon": [11, 61, 430, 2200, 8400, 24000, 55000], "Cu from the precursor alone, if its residues can form solids, and its carbon graphite, with no barrier": [11, 61, 430, 2200, 8400, 24000, 55000], "C left in broken ligands by its first dose": [2.7, 9.6, 1.2, 0.52, 0.43, 0.065, 0.022]}, "RPBE": {"outcomes": {"50 to 300 °C": "no growth of Cu", "325 to 625 °C": "no growth of Cu, with solid C favoured", "650 °C": "unlimited growth, with solid C favoured"}, "°C": [100, 150, 200, 250, 300, 350, 400], "Cu in a cycle": [0, 0, 0, 0, 0, 0, 0], "Cu from the precursor alone, with no sink for its carbon": [0, 0, 0, 0, 0, 0, 0], "Cu from the precursor alone, if its residues can form solids, and its carbon graphite, with no barrier": [0, 0, 0, 0, 0, 0, 0], "C left in broken ligands by its first dose": [0, 0, 0, 0, 0.013, 0.092, 0.44], "at_400_°C_where_the_cycles_give_no_growth": {"left_on_each_nm2": {"Cu(CH3CH(CH3)NC(CH3)NC(CH3)CH3)*": 0.65}, "most_limiting_step": "The face is still slowly filling with C and N, of which the doses remove less than they bring."}}, "rev-vdW-DF2, if every adsorbate crowds every other": {"50 to 325 °C": "unlimited growth", "350 to 650 °C": "unlimited growth, with solid C favoured"}}, "one_simulated_cycle": {"about": "Cycle 100 of rev-vdW-DF2's simulation at 50 °C, on each nm². Only the largest amounts are given.", "doses": [{"dose": "[Cu(iPr-amd)]2", "gases_given_off_less_taken_up": {"[Cu(iPr-amd)]2(g)": -0.41, "CH3CH(CH3)NC(CH3)NC(CH3)CH3(g)": 0.38, "HiPr-amd(g)": 0.26}, "left_after_its_purge": {"CH3CH(CH3)NC(CH3)NC(CH2)CH3*": 0.57, "CH3CH(CH3)NC(CH3)NC(CH2)CH2*": 0.24, "iPr-amd*": 0.24, "Cu(CH3CH(CH3)NC(CH3)NC(CH3)CH3)*": 0.18}}, {"dose": "CH3CH(CH3)OH", "gases_given_off_less_taken_up": {"HiPr-amd(g)": 0.14, "CH3CH(CH3)NC(CH3)NC(CH3)CH3(g)": 0.029}, "left_after_its_purge": {"CH3CH(CH3)NC(CH3)NC(CH2)CH3*": 0.63, "CH3CH(CH3)NC(CH3)NC(CH2)CH2*": 0.24, "Cu(CH3CH(CH3)NC(CH3)NC(CH3)CH3)*": 0.18}}]}, "simulated_window_up_to_400_°C": {"rev-vdW-DF2": "none", "r²SCAN+rVV10": "none", "optB88-vdW": "none", "RPBE": "none", "agreement": "No functional has one.", "rev-vdW-DF2, if every adsorbate crowds every other": "none"}}